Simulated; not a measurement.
{"formula": "CsHgRhCl6", "space_group": "P312", "property": "electric field gradients and quadrupole couplings", "method": {"name": "r²SCAN+rVV10", "program": "dft", "known_error": "These runs use's own PAW data, which differ from the ground state's."}, "notes": ["The gradients are for atoms at rest. Vzz is the tensor's principal value of largest size. A coupling is the size of eQVzz/h, for the isotope's tabulated quadrupole moment Q (Stone, IAEA, INDC(NDS)-0833, 2021).", "Spin–orbit coupling is left out, which can move the gradients at and beside Hg. In our tests it moved some heavy elements' by next to nothing, and Bi's in Bi₂Se₃ by over half.", "We haven't compared a gradient at Hg with measurement, so the known error doesn't cover it.", "The remaining notes are on the crystal's structure and ground state.", "In our tests on compounds of Rh, Ir, Pd, Pt or Au with oxygen or a halogen, the gap in r²SCAN+rVV10 was typically 30 to 50% narrower than HSE06's, which may itself be too wide."], "caution": "Some of these results are doubtful; see the notes after them.", "values": {"sites": {"Cs": {"Vzz_1e21_V_per_m2": -7.55, "asymmetry": 0.0, "isotope": "133Cs", "quadrupole_coupling_size_MHz": 0.627, "highest_NQR_line_MHz": 0.134}, "Hg": {"Vzz_1e21_V_per_m2": 8.69, "asymmetry": 0.0, "Vzz_axis": "along c", "isotope": "201Hg", "quadrupole_coupling_size_MHz": 81.3, "highest_NQR_line_MHz": 40.7}, "Rh": {"Vzz_1e21_V_per_m2": 0.48, "asymmetry": 0.0}, "Cl": {"Vzz_1e21_V_per_m2": 16.5, "asymmetry": 0.86, "isotope": "35Cl", "quadrupole_coupling_size_MHz": 32.6, "highest_NQR_line_MHz": 18.2}}}, "structure": {"cell": {"a": 6.564, "c": 7.612}, "sites": [["Cs", "1a", 0, 0, 0], ["Hg", "1d", "1/3", "2/3", 0.5], ["Rh", "1f", "2/3", "1/3", 0.5], ["Cl", "6l", 0.3813, 0.0392, 0.6795]], "relaxed_in": "r²SCAN+rVV10", "starting_structure": "a calculated one from the Alexandria database"}, "ground_state": {"method": "r²SCAN+rVV10", "program": "dft", "energy_above_hull_meV_per_atom": 52, "magnetic_order": "none"}, "notes_on_the_results": {"notes": ["Where the asymmetry is near 1, Vzz's sign and axis say little."]}, "run_times": {"this_property": ["r²SCAN+rVV10 single point with electric field gradients (9 atoms, 150 k-points): 28 s on 4 vCPUs (Intel Xeon)."]}}